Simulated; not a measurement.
{"material": "amorphous Si₅₃Zr₂₁La₁₄P₁₂ oxide", "family": "silicate glasses and oxynitrides", "design": {"base": "Si", "second": "Zr", "second_percent": 21, "third": "P", "third_percent": 12, "fourth": "La", "fourth_percent": 14, "nitrogen": 0}, "nominal_atomic_percent": {"La": 4.68, "O": 66.56, "P": 4.01, "Si": 17.73, "Zr": 7.02}, "method": "One cell of this glass, which learned potentials quenched from the melt and DFT then relaxed. One cell's values scatter about the glass's. Springs kept the hot anions from pairing. So fast a quench leaves more disorder than a real glass has, and the composition may really crystallise or unmix. VASP then calculated the cells in r²SCAN+rVV10 at one k-point, without spin. A learned potential proposes how the ions follow a strain or a field, and directions in which it slides are pinned. That can leave one cell's modulus a fifth too high. The moduli are Voigt's averages, an upper bound. Neighbours are counted within 1.32 times the cation's usual distance to its three nearest anions, and their means are over the cations. The mean bond length averages each kind of bond's median. The formation energy is from the elements' crystals and molecules, with no correction. The electrons' responses are plain r²SCAN's. The spectrum is of independent electrons on a finer mesh, with the empty bands raised by HSE06's shift. Tauc's line is fitted where α is 30,000 to 200,000 per cm, and no gap is given where it ends well below the cells' lowest transitions. The index is at 633 nm, from ε∞ in a finite field, with that spectrum's dispersion.", "check_against_measurements": {"summary": "Against measurements on dense films and bulk glasses of oxides and oxynitrides, this method's mean error, and its root-mean-square error in a change, were: density 1% low and 5% (45 cases); Young's modulus 18% low and 21% (29 cases); index 1% high and 3% (34 cases); dielectric constant κ 3% low and 37% (76 cases); Tauc gap 13% low and 23% (31 cases, and 1 with no value). Over amorphous materials of all sorts, they were 1% high and 2% for 50 bond lengths, and 1% high and 13% for 53 coordination numbers. No formation energy or thermal conductivity was compared.", "properties": {"density": {"bar": "met", "least_change_taken_as_resolved": "12%"}, "Young's modulus": {"bar": "missed, with an error in a change of 21% (23% among films), against a bar of 11% and 64% for predicting no change", "least_change_taken_as_resolved": "26%"}, "refractive index": {"bar": "missed, with an error in a change of 4.1% among films, against a bar of 3.5% and 19% for predicting no change", "least_change_taken_as_resolved": "7%"}, "dielectric constant κ": {"bar": "missed, with an error in a change of 37% (45% among films), against a bar of 15% and 90% for predicting no change", "least_change_taken_as_resolved": "57%"}, "Tauc gap": {"bar": "missed, with an error in a change of 23%, against a bar of 9% and 39% for predicting no change", "least_change_taken_as_resolved": "26%"}, "mean bond length": {"bar": "missed, with an error in a change of 2.7% among films, against a bar of 2% and 22% for predicting no change", "least_change_taken_as_resolved": "4%"}, "mean coordination number": {"bar": "missed, with an error in a change of 13% (15% among films), against a bar of 10% and 69% for predicting no change", "least_change_taken_as_resolved": "17%"}}}, "atoms_in_the_cell": {"La": 4, "O": 66, "P": 4, "Si": 18, "Zr": 7}, "density_g_per_cm3": 3.494, "youngs_modulus_gpa": 75.973, "mean_coordination": 4.818, "mean_bond_length_angstrom": 1.91, "formation_energy_ev_per_atom": -3.13, "bulk_modulus_gpa": 59.31, "shear_modulus_gpa": 29.527, "failures": [], "structure_from_the_learned_potential": {"cubic_cell_side_angstrom": 11.101, "positions_angstrom": {"La": [[5.0, 4.654, 2.515], [7.712, 6.268, 4.548], [6.484, 5.082, 9.902], [0.458, 6.943, 9.204]], "O": [[0.447, 4.581, 2.981], [9.406, 9.293, 10.964], [11.04, 0.248, 0.185], [5.337, 7.946, 1.153], [6.813, 0.585, 1.723], [0.919, 9.036, 10.519], [3.163, 6.434, 1.34], [6.634, 0.478, 4.751], [1.91, 4.311, 0.635], [10.079, 2.447, 9.021], [5.878, 2.977, 6.778], [4.505, 4.654, 11.099], [5.283, 10.229, 9.41], [9.191, 10.329, 3.278], [0.043, 9.259, 1.847], [0.359, 8.241, 6.944], [8.197, 0.433, 10.312], [1.24, 3.357, 7.747], [2.919, 8.663, 8.064], [5.037, 9.882, 3.009], [2.724, 6.225, 9.861], [7.202, 0.848, 7.322], [7.653, 4.5, 2.802], [8.59, 6.29, 9.007], [1.226, 10.726, 6.563], [2.585, 9.256, 2.506], [6.837, 9.261, 10.979], [7.031, 8.421, 3.236], [5.354, 1.662, 8.98], [5.635, 4.923, 5.028], [1.332, 2.204, 10.074], [9.907, 6.543, 4.601], [1.126, 4.523, 5.364], [8.571, 7.625, 6.836], [4.716, 0.863, 0.089], [5.128, 5.24, 7.826], [10.34, 5.888, 7.283], [1.988, 5.906, 7.33], [7.951, 5.281, 6.712], [6.94, 5.909, 0.981], [3.417, 9.296, 4.983], [3.492, 3.896, 6.358], [4.354, 7.212, 6.251], [6.773, 2.707, 0.225], [7.528, 3.084, 8.877], [0.114, 4.648, 9.83], [8.212, 9.418, 8.71], [4.979, 2.481, 2.177], [3.054, 0.505, 3.671], [0.424, 0.298, 3.369], [3.669, 8.999, 10.894], [4.656, 7.32, 3.643], [8.755, 4.343, 0.337], [7.06, 9.582, 6.306], [0.096, 9.178, 4.61], [9.658, 10.077, 6.583], [3.226, 0.447, 9.097], [0.6, 6.718, 0.456], [9.391, 6.052, 1.884], [2.161, 7.027, 4.626], [5.366, 7.466, 9.572], [4.784, 11.026, 6.59], [1.437, 2.512, 4.032], [1.804, 1.547, 1.538], [2.936, 4.445, 3.578], [10.544, 2.664, 0.718]], "P": [[8.843, 6.18, 7.524], [4.644, 0.482, 9.693], [8.184, 5.202, 1.529], [1.538, 4.054, 3.871]], "Si": [[5.826, 1.715, 1.075], [3.046, 5.331, 0.129], [0.691, 1.679, 0.359], [3.481, 10.069, 3.535], [10.75, 9.996, 3.258], [2.038, 4.373, 6.803], [1.709, 1.206, 3.103], [0.4, 3.185, 9.142], [8.391, 9.233, 7.154], [10.876, 9.756, 0.287], [8.091, 9.928, 10.238], [6.562, 2.176, 7.98], [5.519, 8.304, 2.665], [6.352, 11.066, 6.248], [5.087, 4.349, 6.423], [3.612, 7.626, 4.911], [0.082, 9.658, 6.206], [5.287, 8.696, 10.7]], "Zr": [[2.245, 8.148, 0.878], [7.244, 10.553, 3.218], [11.076, 4.898, 0.897], [3.051, 10.435, 7.374], [8.722, 2.323, 10.503], [0.408, 6.7, 5.571], [3.903, 6.916, 8.214]]}}, "structure_relaxed_by_dft": {"cubic_cell_side_angstrom": 11.103, "positions_angstrom": {"La": [[4.996, 4.639, 2.518], [7.728, 6.24, 4.545], [6.496, 5.083, 9.904], [0.465, 6.95, 9.2]], "O": [[0.452, 4.576, 2.982], [9.414, 9.304, 10.97], [11.07, 0.243, 0.197], [5.332, 7.944, 1.15], [6.812, 0.597, 1.705], [0.921, 9.024, 10.521], [3.172, 6.437, 1.337], [6.644, 0.463, 4.734], [1.907, 4.317, 0.635], [10.071, 2.454, 9.024], [5.889, 2.981, 6.769], [4.509, 4.662, 11.091], [5.303, 10.223, 9.418], [9.199, 10.34, 3.27], [0.047, 9.255, 1.855], [0.346, 8.249, 6.965], [8.202, 0.439, 10.311], [1.23, 3.38, 7.752], [2.91, 8.664, 8.06], [5.049, 9.879, 3.005], [2.721, 6.234, 9.862], [7.212, 0.843, 7.307], [7.637, 4.467, 2.797], [8.612, 6.285, 9.011], [1.209, 10.735, 6.557], [2.59, 9.27, 2.505], [6.84, 9.287, 11.015], [7.039, 8.406, 3.233], [5.367, 1.639, 8.961], [5.63, 4.94, 5.028], [1.328, 2.215, 10.074], [9.916, 6.538, 4.605], [1.129, 4.537, 5.363], [8.579, 7.621, 6.849], [4.713, 0.86, 0.07], [5.123, 5.24, 7.828], [10.349, 5.887, 7.276], [1.994, 5.925, 7.326], [7.954, 5.282, 6.73], [6.929, 5.906, 1.002], [3.427, 9.303, 4.983], [3.489, 3.889, 6.364], [4.362, 7.223, 6.26], [6.748, 2.719, 0.204], [7.53, 3.084, 8.872], [0.105, 4.658, 9.842], [8.194, 9.403, 8.726], [4.95, 2.471, 2.164], [3.078, 0.518, 3.676], [0.453, 0.285, 3.385], [3.674, 9.012, 10.897], [4.662, 7.321, 3.648], [8.739, 4.346, 0.338], [7.037, 9.566, 6.318], [0.082, 9.165, 4.623], [9.637, 10.077, 6.595], [3.235, 0.427, 9.09], [0.598, 6.717, 0.473], [9.371, 6.033, 1.909], [2.165, 7.036, 4.624], [5.383, 7.474, 9.574], [4.786, 11.029, 6.589], [1.445, 2.52, 4.042], [1.806, 1.569, 1.548], [2.932, 4.459, 3.586], [10.539, 2.663, 0.719]], "P": [[8.856, 6.18, 7.528], [4.652, 0.471, 9.679], [8.169, 5.19, 1.537], [1.54, 4.058, 3.876]], "Si": [[5.807, 1.717, 1.057], [3.046, 5.331, 0.122], [0.697, 1.685, 0.362], [3.493, 10.08, 3.533], [10.759, 9.997, 3.266], [2.037, 4.388, 6.805], [1.725, 1.213, 3.112], [0.39, 3.198, 9.145], [8.373, 9.226, 7.165], [10.888, 9.755, 0.294], [8.093, 9.935, 10.25], [6.573, 2.171, 7.967], [5.523, 8.297, 2.66], [6.352, 11.063, 6.236], [5.085, 4.347, 6.424], [3.619, 7.63, 4.917], [0.062, 9.662, 6.218], [5.295, 8.71, 10.7]], "Zr": [[2.254, 8.15, 0.881], [7.25, 10.551, 3.192], [11.075, 4.905, 0.908], [3.04, 10.433, 7.351], [8.714, 2.335, 10.504], [0.413, 6.718, 5.575], [3.919, 6.932, 8.223]]}}, "run_times": ["melt and quench on the learned potential PET-MAD-S 1.6 (with VASP's single points, to correct its pressure), 6 runs (96 to 104 atoms): 6,721 to 7,790 s each on 4 vCPUs (AMD EPYC).", "r²SCAN+rVV10 relaxation in VASP, 6 runs (96 to 104 atoms): 490 to 1,505 s each on 16 vCPUs (AMD EPYC).", "r²SCAN response to a field in VASP, 4 runs (96 to 104 atoms): 2,109 to 3,065 s each on 16 vCPUs (AMD EPYC).", "r²SCAN+rVV10 force constants in VASP, 4 runs (96 to 104 atoms): 562 to 1,322 s each on 16 vCPUs (AMD EPYC).", "r²SCAN+rVV10 elastic constants in VASP, 6 runs (96 to 104 atoms): 1,352 to 2,151 s each on 16 vCPUs (AMD EPYC).", "HSE06 levels in VASP, 4 runs (96 to 104 atoms): 199 to 339 s each on 16 vCPUs (AMD EPYC, Intel Xeon).", "r²SCAN optical spectrum in VASP, 4 runs (96 to 104 atoms): 522 to 1,302 s each on 16 vCPUs (AMD EPYC, Intel Xeon).", "r²SCAN response to a field in VASP (again, by damped steps, as the Born charges had missed their sum rule) (99 atoms): 3,858 s on 16 vCPUs (AMD EPYC)."]}